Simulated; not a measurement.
{"title": "A matched pair for the selective deposition of Ru: Ru(dmbd)(CO)₃, with no inhibitor, on Ru(0001) and on chlorinated Si₃N₄", "precursor": "Ru(dmbd)(CO)₃ [tricarbonyl(2,3-dimethylbutadiene)ruthenium]", "co-reactant": "H₂ [hydrogen]", "series": ["Selective deposition: each precursor, with no inhibitor, on two surfaces. The first is bare Ru(0001), and the second is β-Si₃N₄(0001) with 6.0 Cl and 6.0 NH per nm²", "Selective deposition: Ru(dmbd)(CO)₃ [tricarbonyl(2,3-dimethylbutadiene)ruthenium], with no inhibitor, on two surfaces. The first is bare Ru(0001), and the second is each member in turn"], "method": "Plane-wave PAW DFT, on periodic slabs. Learned potentials quenched any glass and proposed the poses and paths, and r²SCAN+rVV10 refined the lowest, so it gives the structures, bond lengths and charges. The other functionals' energies are single points on those structures, with hybrids only where the slab has a gap. A lower pose or path may exist, and only a few sorts of first reaction were searched.", "known_errors": "Such calculations failed our test of whether they predict a measured selectivity. A kinetic rule, which we fixed beforehand, turned their energies into a call of growth on one surface, on the other, or with no selectivity. It was right for 22 of 50 published cases (44%), where always saying “no selectivity” is right for 25. Of the 25 selective cases it got 6 and had 3 backwards, and it called 9 of the other 25 selective. Where all the functionals agreed it was right for 19 of 38. On 24 further cases it got 11, as does that same guess. This tests the slabs, the energies and that rule together, and says nothing of any one energy's accuracy. The simpler comparisons of rates that are given here weren't tested themselves, and neither they nor the methods' agreement should be read as a forecast of whether or where a film grows. Each surface is one small, ideal patch, which is taken to stay as it is. A rate is that of the most reactive site that was found, however scarce, so a face with few such sites can seem as reactive as one with many. Steps, grain boundaries, dirt, later reactions, the precursor's decomposition in the gas and the growth of nuclei are left out, so a ratio of first steps' rates isn't a film's selectivity. This method's transition states missed our check against measurements: r²SCAN+rVV10 put 18 of 19, mostly of small molecules on silicon and metals, lower against the gas than experiments do, and was off by 0.38 eV on average (76% of their mean size, or 3.7 decades in a rate at 250 °C), and rev-vdW-DF2 by 0.30 eV (59%). A second check judged r²SCAN+rVV10's mean errors by pass marks that we fixed beforehand. Its measurements are mostly of small molecules, and its desorptions mostly of weakly bound ones, near 200 K. The 55 free-energy barriers to desorption from metals were 22% off, mostly too high, which passes, but is no better than guessing one value for all (rev-vdW-DF2 was 30% off, mostly too low, and misses). Without Au and Ag r²SCAN+rVV10's error is 32%, which would miss. The 31 on bare oxides and graphite were 18% off, which passes (rev-vdW-DF2 was 29% off, and misses). The 20 prefactors of desorption were 1.5 decades off, mostly too high, which only just passes, but is no better than guessing one value for all. The 16 free-energy barriers to a first reaction on metals were 26% off, mostly too low, which misses (rev-vdW-DF2 was 26% off, mostly too low, and misses). The 14 free-energy barriers to a layer's decomposition on metals were 51% off, mostly too high, which misses, and is no better than guessing one value for all (rev-vdW-DF2 was 50% off, and misses). The worst was four times too high, in a perfect layer that left its fragments no free site, and 3 more layers gave no value. The 10 chances that a precursor reacts at a collision were 4.2 decades off, too high in 8, which misses, and is no better than guessing one value for all (rev-vdW-DF2 was 4.0 decades off, too high in 8, and misses). About half of those references are our estimates from the dose that saturates a face, whereas the calculation is for its best site. The 12 chances that H₂ or CH₄ reacts at a collision with a metal were 1.6 decades off, too high in 12, which passes (rev-vdW-DF2 was 1.0 decades off, too high in 10, and passes). The 43 full layers' densities were 27% off, which misses. On metals the outcome was right for 42 of 43 molecules that react on heating, and 18 of 27 that leave whole, which misses. Another 5 of its slowest cases hadn't ended. No rate was checked for a precursor of Mo, Ru or Hf, on a native oxide, or for any precursor on a layer.", "definitions": "Energies are electronic ones, in eV, with no zero-point term. A binding energy, a top and a reaction energy count from the surface and the molecule apart, and are negative where they lie lower. A reaction's top is its highest saddle, or what stands in for one, and its products may lie higher still. Its barrier is that top above the whole molecule's bound state, as it's given. No barrier was searched between that state and the gas or a path's start, so the desorption barrier is taken as the binding's size. A reaction's values are those of the site where its path was followed, and its product may lie lower at another. A table of the fastest reaction's rates takes each method's own fastest at each temperature. A star marks what is bound to the surface, and ·H a molecule or ligand that has taken up a hydrogen.", "rates": {"about": "Rates are by transition-state theory, from each named method's energies on r²SCAN+rVV10's structures, with a value for each temperature. The spread is the range of the methods' logarithms. rev-vdW-DF2 and optB88-vdW are close kin, so their agreement shows little. Gases are ideal, with their translation, rigid rotation, symmetry number and spin. Calculated vibrations are r²SCAN+rVV10's harmonic ones, of the whole molecule and of the surface's light atoms that it engages. A small imaginary one counts as real, and any under 50 cm⁻¹ is raised to that. Estimated vibrations come from a rule of ours, which turns a gas's rigid motions into soft vibrations and is fitted to calculated ones, so their prefactors are only typical ones. On 919 calculated states, most of them outside that fit, it misses the free energy's thermal part by 12% on average (about 13-fold in a rate at 280 °C), and by far more with bulky ligands, so it's shifted to match a like calculated state where there is one. Every site is taken to cover 0.2 nm², to match the calculated one, to ignore its neighbours and to trap each molecule that strikes it while it's empty. Desorption follows from that by detailed balance. “At once” marks a constant over kT/h, about 10¹³ s⁻¹, where this theory fails and no spread is given. A reaction's rate is how fast an unreacted site is converted for good, if that were its only reaction. A product can fall back until its by-product leaves, or until a further step uses it up, which is assumed to take a second. Only the time that a site spends unreacted is counted, so a rate can exceed that step's. A reaction with no barrier, whose product lies below the bound molecule, is taken straight from the gas, with no wait as that molecule, so its rate is an upper limit. An H atom that splits off an arriving molecule on a metal is assumed not to return. The rate includes the wait for a molecule, so it can't exceed the collisions, and methods that all reach that limit may still differ on the barrier. Tunnelling, other conformers and a weakly bound molecule's free gliding are left out, so the spread isn't the whole error. These are single steps on an ideal face, and not rates of growth.", "celsius": [150, 250, 350], "pressures_Pa": {"precursor": 10, "co-reactant": 100}}, "surfaces": {"Ru(0001)": {"is": "bare Ru(0001)", "work_function_eV": {"r²SCAN+rVV10": 5.15}}, "chlorinated Si₃N₄": {"is": "β-Si₃N₄(0001) with 6.0 Cl and 6.0 NH per nm²", "note": "The crystal's own narrow channels run straight through the slab, to its held back. Its lowest empty level lies at its back.", "slab's_band_edges_from_the_vacuum_eV": {"r²SCAN+rVV10": {"highest_filled": -6.46, "lowest_empty": -1.82}, "HSE06-D3(BJ)": {"highest_filled": -7.08, "lowest_empty": -2.04}}}}, "precursor_on_the_clean_surfaces": {"Ru(0001)": {"cell": "1.01 nm², 64 atoms before the gas, 3×3 k-points and 540 eV", "whole_molecule": {"held_by": "9 bonds between its C and the face's Ru, 3 bonds between its O and the face's Ru and 3 bonds between its Ru and the face's Ru", "shortest_distances_Å": {"its C to the face's Ru": 2.13, "its O to the face's Ru": 2.13, "its Ru to the face's Ru": 2.76}, "its_most_stretched_bond": "C–O, by 9%", "bader_charge_of_the_bound_molecule_e": -1.48, "binding_energy_eV": {"r²SCAN+rVV10": -4.14, "rev-vdW-DF2": -3.49, "optB88-vdW": -3.22, "spread": "0.92 eV (22%)"}, "vibrations": "calculated", "desorption": {"log10_prefactor_per_second_at_250_C": 20.8, "log10_rate_constant_per_second": {"r²SCAN+rVV10": [-28.4, -19.0, -12.6], "rev-vdW-DF2": [-20.7, -12.7, -7.4], "optB88-vdW": [-17.4, -10.1, -5.1], "spread": [11.0, 8.9, 7.5]}}}, "fastest_reaction_by_r²SCAN+rVV10_at_250_C": {"equation": "Ru(dmbd)(CO)₃ → Ru(dmbd)(CO)₂* + CO*", "doubts": ["Some of these results are doubtful; see the notes after them."], "sort": "scission of its Ru–CO bond", "bader_charge_of_the_gas's_atoms_at_its_end_e": -1.04, "reaction_energy_eV": {"r²SCAN+rVV10": -4.6, "rev-vdW-DF2": -3.95, "optB88-vdW": -3.8, "spread": "0.80 eV (17%)"}, "vibrations": "calculated", "notes_on_the_results": {"doubts": ["No barrier was found on the path to its product, so its rate is an upper limit.", "Its reaction energy is that of a lower form of the product, to which no way was calculated."]}}, "log10_rate_of_the_fastest_reaction_per_site_per_second": {"r²SCAN+rVV10": [4.2, 4.1, 4.1], "rev-vdW-DF2": [4.2, 4.1, 4.1], "optB88-vdW": [4.2, 4.1, 4.1], "spread": [0.0, 0.0, 0.0]}, "other_reactions": [{"equation": "Ru(dmbd)(CO)₃ → C₉H₉O₃Ru* + H*, by C–H scission", "doubts": ["Some of these results are doubtful; see the notes after them."], "r²SCAN+rVV10": {"top_eV": -3.85, "reaction_energy_eV": -4.82}, "notes_on_the_results": {"doubts": ["In its product's settled form a further bond (Ru–C) is 43% longer than in the gas, and so has all but parted.", "Its reaction energy is that of a lower form of the product, to which no way was calculated."]}}]}, "chlorinated Si₃N₄": {"cell": "1.50 nm², 141 atoms before the gas, 1×1 k-points and 540 eV", "whole_molecule": {"held_by": "no bond or hydrogen bond, going by distances", "shortest_distances_Å": {"its O to the face's Cl": 3.17}, "bader_charge_of_the_bound_molecule_e": -0.01, "binding_energy_eV": {"r²SCAN+rVV10": -0.48, "rev-vdW-DF2": -0.41, "optB88-vdW": -0.61, "HSE06-D3(BJ)": -0.53, "ωB97M-V": -0.53, "spread": "0.20 eV (42%)"}, "vibrations": "calculated", "desorption": {"log10_rate_constant_per_second": {"r²SCAN+rVV10": ["at once", "at once", "at once"], "rev-vdW-DF2": ["at once", "at once", "at once"], "optB88-vdW": [11.8, 13.0, "at once"], "HSE06-D3(BJ)": [12.8, "at once", "at once"], "ωB97M-V": [12.7, "at once", "at once"]}}}, "fastest_reaction_by_r²SCAN+rVV10_at_250_C": {"equation": "Ru(dmbd)(CO)₃ → Ru(dmbd)(CO)₂* + CO", "sort": "loss of its CO to the gas", "lengths_at_its_top_Å": {"Ru–C, parting": 2.83, "Ru–Cl, forming": 3.07}, "barrier_eV": {"r²SCAN+rVV10": 1.67, "rev-vdW-DF2": 1.66, "optB88-vdW": 1.56, "HSE06-D3(BJ)": 1.66, "ωB97M-V": 1.54, "spread": "0.13 eV (8%)"}, "top_eV": {"r²SCAN+rVV10": 1.2, "rev-vdW-DF2": 1.25, "optB88-vdW": 0.95, "HSE06-D3(BJ)": 1.13, "ωB97M-V": 1.0, "spread": "0.30 eV (25%)"}, "reaction_energy_with_the_by_product_in_the_gas_eV": {"r²SCAN+rVV10": 1.2, "rev-vdW-DF2": 1.24, "optB88-vdW": 0.99, "HSE06-D3(BJ)": 1.06, "ωB97M-V": 0.85, "spread": "0.39 eV (32%)"}, "desorption_barrier_of_the_by_product_eV": {"r²SCAN+rVV10": 0.14, "rev-vdW-DF2": 0.09, "optB88-vdW": 0.17, "HSE06-D3(BJ)": 0.12, "ωB97M-V": 0.13, "spread": "0.08 eV (57%)"}, "vibrations": "calculated", "log10_prefactor_per_second_at_250_C": 13.6}, "log10_rate_of_the_fastest_reaction_per_site_per_second": {"r²SCAN+rVV10": [-15.3, -12.4, -10.5], "rev-vdW-DF2": [-15.9, -13.0, -10.9], "optB88-vdW": [-12.3, -10.0, -8.4], "HSE06-D3(BJ)": [-14.5, -11.8, -9.9], "ωB97M-V": [-13.0, -10.6, -8.9], "spread": [3.6, 3.0, 2.5]}}}, "co_reactant_on_the_clean_surface": {"Ru(0001)": {"cell": "1.01 nm², 64 atoms before the gas, 3×3 k-points and 510 eV", "doubts": ["Some of these results are doubtful; see the notes after them."], "whole_molecule": {"held_by": "2 bonds between its H and the face's Ru", "shortest_distances_Å": {"its H to the face's Ru": 1.7}, "its_most_stretched_bond": "H–H, by 28%", "bader_charge_of_the_bound_molecule_e": -0.07, "binding_energy_eV": {"r²SCAN+rVV10": -0.68, "rev-vdW-DF2": -0.51, "optB88-vdW": -0.43, "spread": "0.25 eV (37%)"}, "vibrations": "calculated", "desorption": {"log10_prefactor_per_second_at_250_C": 14.7, "log10_rate_constant_per_second": {"r²SCAN+rVV10": [7.1, 8.5, 9.5], "rev-vdW-DF2": [9.1, 10.2, 10.9], "optB88-vdW": [10.1, 11.0, 11.6], "spread": [3.0, 2.5, 2.1]}}}, "fastest_reaction_by_r²SCAN+rVV10_at_250_C": {"equation": "H₂ → H* + H*", "doubts": ["Some of these results are doubtful; see the notes after them."], "sort": "scission of its H–H bond", "lengths_at_its_top_Å": {"H–H, parting": 1.17}, "bader_charge_of_the_gas's_atoms_at_its_end_e": -0.56, "barrier_eV": {"r²SCAN+rVV10": 0.02, "rev-vdW-DF2": 0.03, "optB88-vdW": 0.04, "spread": "0.02 eV"}, "top_eV": {"r²SCAN+rVV10": -0.66, "rev-vdW-DF2": -0.48, "optB88-vdW": -0.38, "spread": "0.28 eV (42%)"}, "reaction_energy_eV": {"r²SCAN+rVV10": -1.38, "rev-vdW-DF2": -1.17, "optB88-vdW": -1.04, "spread": "0.34 eV (25%)"}, "vibrations": "calculated", "notes_on_the_results": {"doubts": ["By r²SCAN+rVV10 at 250 °C its H could return within a second, so its rate holds only if that H is carried off."]}}, "log10_rate_of_the_fastest_reaction_per_site_per_second": {"r²SCAN+rVV10": [6.3, 6.2, 6.2], "rev-vdW-DF2": [6.3, 6.2, 6.2], "optB88-vdW": [6.3, 6.2, 6.2], "spread": [0.0, 0.0, 0.0]}, "notes_on_the_results": {"doubts": ["The bound molecule has a bond far longer than in the gas (H–H, by 28%), so it's only loosely called whole."]}}}, "comparison": {"about": "These are calculated steps on ideal slabs, and no forecast of whether or where a film grows, even where the methods agree. A rule that we built on such steps called 22 of 50 published cases of selective deposition rightly (44%), where always saying “no selectivity” gets 25. What follows comes from the same states as the rates above. The precursor's uptake is how often an empty site gains it for at least a second. Where the bound molecule stays that long, every collision is assumed to count, less any that a calculated saddle before that state turns back. Otherwise it's the collisions times the chance of its likeliest reaction that leaves its central atom there. It has a range where a product can fall back or carry that atom off, or where the whole molecule, if it ignored its neighbours, would fill most sites but leaves within a second, as the further step that uses that state up takes a second or no time. Where r²SCAN+rVV10 has a by-product leave within that second, its calculated exit is the further step, and gives no range.", "log10_of_the_precursor's_uptake_on_Ru(0001)_over_that_on_chlorinated Si₃N₄": {"r²SCAN+rVV10": [19.5, 16.6, 14.6], "rev-vdW-DF2": [20.1, 17.1, 15.0], "optB88-vdW": [16.5, 14.2, 12.6], "spread": [3.6, 2.9, 2.4]}, "at_250_C": "By r²SCAN+rVV10, on Ru(0001) the precursor binds by 4.1 eV and stays, and is assumed to be taken up at every collision, which is an upper limit, as any barrier on its way in is left out. On chlorinated Si₃N₄ the precursor is taken up by reacting (Ru(dmbd)(CO)₃ → Ru(dmbd)(CO)₂* + CO), at under 10^-10 s⁻¹. Its calculated uptake is at least tenfold faster on Ru(0001) by all 3 methods."}}